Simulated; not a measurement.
{"material": "amorphous Zr₉₃Al₇ oxide", "family": "amorphous high-κ oxides", "design": {"base": "Zr", "second": "Al", "second_percent": 7, "third": null, "third_percent": 0, "fourth": null, "fourth_percent": 0, "nitrogen": 0}, "nominal_atomic_percent": {"Al": 2.36, "O": 66.27, "Zr": 31.37}, "method": "The learned potential PET-MAD-S 1.6 cooled 6 melts of about 100 atoms (starting temperature 3700 to 4000 K) at 82 to 260 K/ps, with its pressure corrected to DFT's, to 45% of their starting temperature, and then to 300 K in a few ps. r²SCAN+rVV10 then relaxed each glass's atoms and volume at 0 K. Springs kept the hot anions from pairing. So fast a quench leaves more disorder than a real glass has, and the composition may really crystallise or unmix. VASP then calculated the cells in r²SCAN+rVV10 at one k-point, without spin. A cell counts as relaxed if no force is over 0.15 eV/Å. A learned potential proposes how the ions follow a strain or a field, and directions in which it slides are pinned. That can leave one cell's modulus a fifth too high. The moduli are Voigt's averages, an upper bound. Neighbours are counted within 1.32 times the cation's usual distance to its three nearest anions, and their means are over the cations. The mean bond length averages each kind of bond's median. The formation energy is from the elements' crystals and molecules, whose runs had their own cutoff and k-meshes, with no correction. The electrons' responses are plain r²SCAN's. The spectrum is of independent electrons on a finer mesh, with the empty bands raised by HSE06's shift. Tauc's line is fitted where α is 30,000 to 200,000 per cm, and no gap is given where it ends well below the cells' lowest transitions. The index is at 633 nm, from ε∞ in a finite field, with that spectrum's dispersion.", "check_against_measurements": {"summary": "Against measurements on dense films and bulk glasses of oxides and oxynitrides, this method's mean error, and its root-mean-square error in a change, were: density 1% low and 5% (45 cases); Young's modulus 18% low and 21% (29 cases); index 1% high and 3% (34 cases); dielectric constant κ 3% low and 37% (76 cases); Tauc gap 13% low and 23% (31 cases, and 1 with no value). Over amorphous materials of all sorts, they were 1% high and 2% for 50 bond lengths, and 1% high and 13% for 53 coordination numbers. No formation energy or thermal conductivity was compared.", "properties": {"density": {"bar": "met", "least_change_taken_as_resolved": "12%"}, "Young's modulus": {"bar": "missed, with an error in a change of 21% (23% among films), against a bar of 11% and 64% for predicting no change", "least_change_taken_as_resolved": "26%"}, "refractive index": {"bar": "missed, with an error in a change of 4.1% among films, against a bar of 3.5% and 19% for predicting no change", "least_change_taken_as_resolved": "7%"}, "dielectric constant κ": {"bar": "missed, with an error in a change of 37% (45% among films), against a bar of 15% and 90% for predicting no change", "least_change_taken_as_resolved": "57%"}, "Tauc gap": {"bar": "missed, with an error in a change of 23%, against a bar of 9% and 39% for predicting no change", "least_change_taken_as_resolved": "26%"}, "mean bond length": {"bar": "missed, with an error in a change of 2.7% among films, against a bar of 2% and 22% for predicting no change", "least_change_taken_as_resolved": "4%"}, "mean coordination number": {"bar": "missed, with an error in a change of 13% (15% among films), against a bar of 10% and 69% for predicting no change", "least_change_taken_as_resolved": "17%"}}}, "known_limit": "In the comparison with measurements, five of nine films with much La or Zr had a calculated κ of 1.6 to 1.8 times the measured one, though two of LaLuO₃ had a third too little. So a rise in κ that comes from adding either may not be real.", "density_g_per_cm3": {"mean": 5.416, "standard_error": 0.077, "cells": 6}, "youngs_modulus_gpa": {"mean": 143.756, "standard_error": 5.186, "cells": 6}, "refractive_index": {"mean": 2.179, "standard_error": 0.021, "cells": 4}, "static_dielectric_constant": {"mean": 23.434, "standard_error": 1.593, "cells": 4}, "tauc_gap_ev": {"mean": 5.047, "standard_error": 0.054, "cells": 4}, "mean_coordination": {"mean": 6.475, "standard_error": 0.091, "cells": 6}, "mean_bond_length_angstrom": {"mean": 2.117, "standard_error": 0.005, "cells": 6}, "formation_energy_ev_per_atom": {"mean": -3.64, "standard_error": 0.011, "cells": 6}, "reuss_lower_bound_on_youngs_modulus_gpa": 124.276, "neighbours": {"Al": {"O": {"number": 4.286, "median_distance_angstrom": 1.775}}, "O": {"Al": {"number": 0.151, "median_distance_angstrom": 1.775}, "Zr": {"number": 3.144, "median_distance_angstrom": 2.134}}, "Zr": {"O": {"number": 6.638, "median_distance_angstrom": 2.134}}}, "spectrum": {"note": "Near and below the gap it includes the defect states that so fast a quench leaves.", "photon_energy_ev": [4.0, 4.5, 5.0, 5.5, 6.0, 6.5, 7.0, 7.5, 8.0], "epsilon_2": [0.0, 0.0, 0.025, 0.396, 1.538, 3.281, 4.813, 5.592, 5.825]}, "notes_on_the_results": {"remarks": ["2 of the 6 melts showed Bragg peaks at first, and ended amorphous only when cooled again, faster.", "HSE06's highest filled and lowest empty levels at Γ, which may be a defect's, lie 4.67, 4.87, 5.24, 4.74 eV apart in the cells. It puts the six levels on each side of the gap 1.12 eV further apart, on average, than r²SCAN does.", "Tauc's line is fitted to the cells' mean r²SCAN spectrum of independent electrons, raised by that much, where α is 30,000 to 200,000 cm⁻¹. α first reaches 10,000 cm⁻¹ at 5.20 eV and 100,000 cm⁻¹ at 5.80 eV.", "The cells' own indices are 2.191, 2.216, 2.192, 2.117, and those cells' mean density is 5.432 g/cm³."]}, "run_times": ["melt and quench on the learned potential PET-MAD-S 1.6 (with VASP's single points, to correct its pressure), 6 runs (98 to 101 atoms): 3,954 to 9,248 s each on 4 vCPUs (AMD EPYC, Intel Xeon).", "r²SCAN+rVV10 relaxation in VASP, 6 runs (98 to 101 atoms): 296 to 1,331 s each on 16 vCPUs (AMD EPYC, Intel Xeon).", "r²SCAN response to a field in VASP, 4 runs (98 to 101 atoms): 1,624 to 3,110 s each on 16 vCPUs (AMD EPYC, Intel Xeon).", "r²SCAN+rVV10 force constants in VASP, 4 runs (98 to 101 atoms): 460 to 658 s each on 16 vCPUs (AMD EPYC, Intel Xeon).", "r²SCAN+rVV10 elastic constants in VASP, 6 runs (98 to 101 atoms): 687 to 1,087 s each on 16 vCPUs (AMD EPYC, Intel Xeon).", "HSE06 levels in VASP, 4 runs (98 to 101 atoms): 238 to 320 s each on 16 vCPUs (AMD EPYC, Intel Xeon).", "r²SCAN optical spectrum in VASP, 4 runs (98 to 101 atoms): 743 to 916 s each on 16 vCPUs (AMD EPYC, Intel Xeon)."]}